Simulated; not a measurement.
{"formula": "LiNpBr5", "space_group": "C2/c", "property": "refractive index and optical absorption", "method": {"name": "r²SCAN+rVV10 by independent particles, moved to HSE06's gap, without excitons, local fields, phonons or spin–orbit coupling", "program": "dft", "known_error": "We have no test on magnets, and in our tests on 54 other crystals with direct gaps over 1.2 eV, it missed the refractive index measured below the gap by 3% on average."}, "notes": ["In a magnet one shift for all transitions is crude, and those within an ion's own shell, which colour many such crystals, are missing. With Np, spin–orbit coupling could lower the edge by anything from almost nothing to about 1.2 eV, and no value from this spectrum is corrected for that. If p, d or f levels of Np form a band edge, spin–orbit coupling mixes them, which can brighten a weak or forbidden transition, though not one that parity forbids, and can shrink the spread between polarisations. r²SCAN+rVV10 misplaces the f levels of Np, so the transitions from or to them are unreliable.", "Spin–orbit coupling, which is left out, splits a partly filled f shell, and may change the gap and this spectrum markedly.", "The onsets share the error of HSE06's gap. We have no test on such magnets, and in our tests on four magnetic dioxides of actinides HSE06 missed the measured gap by 0.3 eV on average.", "Coordinates of k are in the reciprocal axes of the conventional cell.", "The remaining notes are on the crystal's structure and ground state.", "A partly filled 5f shell has several states in r²SCAN, and a calculation can end in one that is up to 0.1 eV per atom above the lowest, with another gap and another ranking of the magnetic orders.", "The ground state's moments on neptunium are the spins alone, without the orbital moments that spin–orbit coupling brings. The real moments on neptunium, and their order, may be quite different, or they may vanish.", "r²SCAN puts the filled 5f levels of neptunium too high and the empty ones too low, so the real gap may be much wider than r²SCAN's, as it was by 1.5 to 2 eV in our tests of three dioxides.", "With spin–orbit coupling a gap in r²SCAN+rVV10 is usually too narrow, so it needn't be nearer the real one than the gap without.", "r²SCAN+rVV10 can choose the wrong magnetic order, or give one to a crystal that really has none."], "caution": "The crystal's structure or ground state is in some doubt; see the notes after the results.", "structure": {"cell": {"a": 10.581, "b": 9.415, "c": 10.666, "beta": 117.43}, "sites": [["Li", "4e", 0, 0.1341, 0.25], ["Np", "4c", 0.25, 0.25, 0], ["Br", "4e", 0, 0.6783, 0.25], ["Br", "8f", 0.1114, 0.3161, 0.1531], ["Br", "8f", 0.1756, 0.0299, 0.4828]], "relaxed_in": "r²SCAN+rVV10", "starting_structure": "a calculated one from the Alexandria database"}, "values": {"refractive_index_at_long_wavelengths": 1.87, "electronic_permittivity": 3.5, "refractive_index_at_589_nm": 1.94, "refractive_index_at_589_nm_by_polarisation": {"at 59° from c": 1.89, "along b": 1.95, "at 31° from a": 1.97}, "birefringence_at_long_wavelengths": 0.067, "birefringence_at_589_nm": 0.084, "abbe_number": 16, "onset_of_direct_absorption_at_1_per_μm_eV": 3.12, "onset_above_band_gap_eV": 0.24, "onset_of_direct_absorption_at_10_per_μm_eV": 3.51, "direct_absorption_at_589_nm_per_μm": 0, "efficiency_of_an_ideal_solar_cell_0.5_μm_thick_by_direct_absorption_percent": 3.3}, "ground_state": {"method": "r²SCAN+rVV10", "program": "dft", "energy_above_hull_meV_per_atom": 60, "magnetic_order": "antiferromagnetic", "kind_of_order_is_decided_in_this_method": false}, "notes_on_the_results": {"notes": ["Every transition is moved up by 1.38 eV, which makes the least direct gap 2.91 eV, as in HSE06. The band gap in HSE06 is 2.88 eV, and without phonons nothing is absorbed between the two.", "The transition across r²SCAN+rVV10's least direct gap, at a point near k = (0.91, 0.08, −0.27), is forbidden or nearly so: its Kane energy 2|p|²/m is under 0.01 eV. The first transition at that point whose mean Kane energy is 1 eV or more lies 2.98 eV higher.", "Some polarisation reaches 1 per μm at 3.06 eV, and at 3.22 eV all of them do, a spread of 0.16 eV. The first polarisation lies along b and the last at 8° from c, 90° apart.", "Up to 10 eV, the mean ε₂, smoothed by 0.1 eV, has peaks of 1.3 at 3.6 eV, 3.4 at 5.9 eV and 3.1 at 7.5 eV.", "Sunlight (AM1.5G) offers 2.5 mA/cm² above the band gap of 2.88 eV, of which a film 500 nm thick on a mirror, with no reflection at its front, absorbs 1.4. With only the radiative loss of a perfect absorber with that gap, a film's efficiency would be 3.3%.", "The remaining notes are on the crystal's structure and ground state.", "The magnetic order is undecided, since the lowest states are too close to rank with confidence.", "The gap depends on the order: in r²SCAN+rVV10 and on the same k-points, another state, with a net moment of 3.0 μB per formula unit, has a gap that is 0.23 eV narrower."]}, "run_times": {"this_property": ["HSE06 single point with band energies, 2 runs (14 atoms, 18 k-points, spin-polarised): 4.4 min (bands at 5 k-points) and 8.8 min (bands at 7 k-points) on 16 vCPUs.", "PBEsol+U single point, 2 runs (14 atoms, 9 k-points, spin-polarised): 12 to 42 s each on 4 vCPUs (Intel Xeon).", "PBEsol+U search for the lowest filling of the orbitals (14 atoms, 9 k-points, spin-polarised, light settings): 2.4 min on 4 vCPUs (Intel Xeon).", "r²SCAN+rVV10 single point with independent-particle optics, 2 runs (14 atoms, 98 k-points, spin-polarised): 86 s (1 k-point for the optics, 52 empty bands) and 17 min (105 empty bands, k·p interpolation between the k-points) on 16 vCPUs.", "Together these used 8.6 vCPU-hours."]}}